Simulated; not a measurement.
{"series": "A molecule breaks one of a surface atom's bonds (the etchant: HF; the surface: Si₀.₅Ge₀.₅(100)-(2×1), with one H on each dimer atom; the site: 5; the bond: to *Ge (a back bond); the atom's end groups: F₂; the atom's bonds to the solid: 2; the earlier steps: 1 × HF)", "what_changes": "the proton's relay", "about": "These values are gathered from the members' own records, and the series may have further members that aren't given here. A pair of members is compared in the methods that have both. The methods disagree on it if two put it in opposite orders, each by more than any stated margin, and it's otherwise too close to tell if one is within that margin. Signs are counted likewise. A percentage is null where the mean size is within the margin. Agreement between methods doesn't show that they're right.", "quantities": [{"quantity": "the barrier from the lowest earlier minimum on the surface to the saddle, in eV", "methods_and_checks": ["Plane-wave PAW DFT on slabs in VASP 6.6.1, with no zero-point terms. A learned potential proposed the structures, r²SCAN+rVV10 converged them, and any other method is a single point on those. Where 17 saddles from the same search were set against experiments, mostly for small molecules on silicon and metals, r²SCAN+rVV10's energy from the gas was off by 0.38 eV on average (70% of their mean size), and too low in 16. Against seven measured activation energies of eliminations from silanes, halodisilanes and germanes in the gas, r²SCAN+rVV10 with zero-point terms was off by 0.18 eV on average (8%), and missed our mark on the changes between like reactions (0.28 eV off, or about 100% of their mean size). On those molecules ωB97M-V (7%) and CCSD(T) (5%) met our marks. The highest step of one atom's removal didn't predict the measured activation energies of eight whole etches of Si and SiO₂, and missed our mark. Three of those, all by halogens or their atoms, had a stage for which no path to a stable product was found, and the other five were off by 0.8 eV on average (about 80%). These checks, and any counts of repeated searches, are from calculations in our DFT code, another code. The quickest 26 of 28 steps that were searched afresh in both codes had the same sort of outcome, though in one a search found only a part of the path. Their r²SCAN+rVV10 barriers and other energies differed by a mean 0.018 eV (under 2%), and by at most 0.05 eV but for two reaction energies (0.13 and 0.28 eV), whose searches probably found different products. The other 2 weren't compared. RPBE has no dispersion term, so can put a state that dispersion binds, as it does a large adsorbed molecule, far too high. The methods' agreement is therefore also counted without it. A value “on a cluster” is a hybrid's on the slab, corrected to the named method on a cluster that is cut from it, and so isn't independent of that hybrid's."], "members": [{"member": "H₂O", "note": "Its own record lists a doubt.", "r²SCAN+rVV10": 1.73, "HSE06-D3(BJ)": 1.9, "rev-vdW-DF2": 1.72, "RPBE": 1.91, "ωB97M-V on a cluster": 1.97}, {"member": "none", "note": "Its own record lists a doubt.", "r²SCAN+rVV10": 1.92, "HSE06-D3(BJ)": 2.12, "rev-vdW-DF2": 1.88, "RPBE": 1.92, "ωB97M-V on a cluster": 2.22}], "agreement": {"margin": 0.03, "all methods but RPBE and ωB97M-V on a cluster": {"on_each_member's_sign": {"agree": 2, "disagree": 0}, "on_each_pair's_order": {"agree": 1, "disagree": 0}}, "all methods": {"on_each_member's_sign": {"agree": 2, "disagree": 0}, "on_each_pair's_order": {"agree": 0, "disagree": 0, "too_close_to_tell": 1}}, "HSE06-D3(BJ) against r²SCAN+rVV10": {"on_each_member's_sign": {"agree": 2, "disagree": 0}, "on_each_pair's_order": {"agree": 1, "disagree": 0}, "mean_difference": 0.185, "mean_absolute_difference_as_percent_of_the_mean_size": 10.1, "mean_absolute_difference_in_changes_between_members_as_percent_of_their_mean_size": 15.8}, "rev-vdW-DF2 against r²SCAN+rVV10": {"on_each_member's_sign": {"agree": 2, "disagree": 0}, "on_each_pair's_order": {"agree": 1, "disagree": 0}, "mean_difference": -0.025, "mean_absolute_difference_as_percent_of_the_mean_size": 1.4, "mean_absolute_difference_in_changes_between_members_as_percent_of_their_mean_size": 15.8}, "RPBE against r²SCAN+rVV10": {"on_each_member's_sign": {"agree": 2, "disagree": 0}, "on_each_pair's_order": {"agree": 0, "disagree": 0, "too_close_to_tell": 1}, "mean_difference": 0.09, "mean_absolute_difference_as_percent_of_the_mean_size": 4.9, "mean_absolute_difference_in_changes_between_members_as_percent_of_their_mean_size": 94.7}, "ωB97M-V on a cluster against r²SCAN+rVV10": {"on_each_member's_sign": {"agree": 2, "disagree": 0}, "on_each_pair's_order": {"agree": 1, "disagree": 0}, "mean_difference": 0.27, "mean_absolute_difference_as_percent_of_the_mean_size": 14.8, "mean_absolute_difference_in_changes_between_members_as_percent_of_their_mean_size": 31.6}}}, {"quantity": "the largest rise on the whole way from the reactants to the products, any desorption included, in eV", "methods_and_checks": ["Plane-wave PAW DFT on slabs in VASP 6.6.1, with no zero-point terms. A learned potential proposed the structures, r²SCAN+rVV10 converged them, and any other method is a single point on those. Where 17 saddles from the same search were set against experiments, mostly for small molecules on silicon and metals, r²SCAN+rVV10's energy from the gas was off by 0.38 eV on average (70% of their mean size), and too low in 16. Against seven measured activation energies of eliminations from silanes, halodisilanes and germanes in the gas, r²SCAN+rVV10 with zero-point terms was off by 0.18 eV on average (8%), and missed our mark on the changes between like reactions (0.28 eV off, or about 100% of their mean size). On those molecules ωB97M-V (7%) and CCSD(T) (5%) met our marks. The highest step of one atom's removal didn't predict the measured activation energies of eight whole etches of Si and SiO₂, and missed our mark. Three of those, all by halogens or their atoms, had a stage for which no path to a stable product was found, and the other five were off by 0.8 eV on average (about 80%). These checks, and any counts of repeated searches, are from calculations in our DFT code, another code. The quickest 26 of 28 steps that were searched afresh in both codes had the same sort of outcome, though in one a search found only a part of the path. Their r²SCAN+rVV10 barriers and other energies differed by a mean 0.018 eV (under 2%), and by at most 0.05 eV but for two reaction energies (0.13 and 0.28 eV), whose searches probably found different products. The other 2 weren't compared. RPBE has no dispersion term, so can put a state that dispersion binds, as it does a large adsorbed molecule, far too high. The methods' agreement is therefore also counted without it. A value “on a cluster” is a hybrid's on the slab, corrected to the named method on a cluster that is cut from it, and so isn't independent of that hybrid's."], "members": [{"member": "H₂O", "note": "Its own record lists a doubt.", "r²SCAN+rVV10": 1.73, "HSE06-D3(BJ)": 1.9, "rev-vdW-DF2": 1.72, "RPBE": 1.91, "ωB97M-V on a cluster": 1.97}, {"member": "none", "note": "Its own record lists a doubt.", "r²SCAN+rVV10": 1.92, "HSE06-D3(BJ)": 2.12, "rev-vdW-DF2": 1.88, "RPBE": 1.92, "ωB97M-V on a cluster": 2.22}], "agreement": {"margin": 0.03, "all methods but RPBE and ωB97M-V on a cluster": {"on_each_member's_sign": {"agree": 2, "disagree": 0}, "on_each_pair's_order": {"agree": 1, "disagree": 0}}, "all methods": {"on_each_member's_sign": {"agree": 2, "disagree": 0}, "on_each_pair's_order": {"agree": 0, "disagree": 0, "too_close_to_tell": 1}}, "HSE06-D3(BJ) against r²SCAN+rVV10": {"on_each_member's_sign": {"agree": 2, "disagree": 0}, "on_each_pair's_order": {"agree": 1, "disagree": 0}, "mean_difference": 0.185, "mean_absolute_difference_as_percent_of_the_mean_size": 10.1, "mean_absolute_difference_in_changes_between_members_as_percent_of_their_mean_size": 15.8}, "rev-vdW-DF2 against r²SCAN+rVV10": {"on_each_member's_sign": {"agree": 2, "disagree": 0}, "on_each_pair's_order": {"agree": 1, "disagree": 0}, "mean_difference": -0.025, "mean_absolute_difference_as_percent_of_the_mean_size": 1.4, "mean_absolute_difference_in_changes_between_members_as_percent_of_their_mean_size": 15.8}, "RPBE against r²SCAN+rVV10": {"on_each_member's_sign": {"agree": 2, "disagree": 0}, "on_each_pair's_order": {"agree": 0, "disagree": 0, "too_close_to_tell": 1}, "mean_difference": 0.09, "mean_absolute_difference_as_percent_of_the_mean_size": 4.9, "mean_absolute_difference_in_changes_between_members_as_percent_of_their_mean_size": 94.7}, "ωB97M-V on a cluster against r²SCAN+rVV10": {"on_each_member's_sign": {"agree": 2, "disagree": 0}, "on_each_pair's_order": {"agree": 1, "disagree": 0}, "mean_difference": 0.27, "mean_absolute_difference_as_percent_of_the_mean_size": 14.8, "mean_absolute_difference_in_changes_between_members_as_percent_of_their_mean_size": 31.6}}}, {"quantity": "the saddle's energy from the gas, in eV", "methods_and_checks": ["Plane-wave PAW DFT on slabs in VASP 6.6.1, with no zero-point terms. A learned potential proposed the structures, r²SCAN+rVV10 converged them, and any other method is a single point on those. Where 17 saddles from the same search were set against experiments, mostly for small molecules on silicon and metals, r²SCAN+rVV10's energy from the gas was off by 0.38 eV on average (70% of their mean size), and too low in 16. Against seven measured activation energies of eliminations from silanes, halodisilanes and germanes in the gas, r²SCAN+rVV10 with zero-point terms was off by 0.18 eV on average (8%), and missed our mark on the changes between like reactions (0.28 eV off, or about 100% of their mean size). On those molecules ωB97M-V (7%) and CCSD(T) (5%) met our marks. The highest step of one atom's removal didn't predict the measured activation energies of eight whole etches of Si and SiO₂, and missed our mark. Three of those, all by halogens or their atoms, had a stage for which no path to a stable product was found, and the other five were off by 0.8 eV on average (about 80%). These checks, and any counts of repeated searches, are from calculations in our DFT code, another code. The quickest 26 of 28 steps that were searched afresh in both codes had the same sort of outcome, though in one a search found only a part of the path. Their r²SCAN+rVV10 barriers and other energies differed by a mean 0.018 eV (under 2%), and by at most 0.05 eV but for two reaction energies (0.13 and 0.28 eV), whose searches probably found different products. The other 2 weren't compared. RPBE has no dispersion term, so can put a state that dispersion binds, as it does a large adsorbed molecule, far too high. The methods' agreement is therefore also counted without it. A value “on a cluster” is a hybrid's on the slab, corrected to the named method on a cluster that is cut from it, and so isn't independent of that hybrid's."], "members": [{"member": "H₂O", "note": "Its own record lists a doubt.", "r²SCAN+rVV10": 0.7, "HSE06-D3(BJ)": 1.03, "rev-vdW-DF2": 0.79, "RPBE": 1.59, "ωB97M-V on a cluster": 1.08}, {"member": "none", "note": "Its own record lists a doubt.", "r²SCAN+rVV10": 1.44, "HSE06-D3(BJ)": 1.72, "rev-vdW-DF2": 1.45, "RPBE": 1.78, "ωB97M-V on a cluster": 1.81}], "agreement": {"margin": 0.03, "all methods but RPBE and ωB97M-V on a cluster": {"on_each_member's_sign": {"agree": 2, "disagree": 0}, "on_each_pair's_order": {"agree": 1, "disagree": 0}}, "all methods": {"on_each_member's_sign": {"agree": 2, "disagree": 0}, "on_each_pair's_order": {"agree": 1, "disagree": 0}}, "HSE06-D3(BJ) against r²SCAN+rVV10": {"on_each_member's_sign": {"agree": 2, "disagree": 0}, "on_each_pair's_order": {"agree": 1, "disagree": 0}, "mean_difference": 0.305, "mean_absolute_difference_as_percent_of_the_mean_size": 28.5, "mean_absolute_difference_in_changes_between_members_as_percent_of_their_mean_size": 6.8}, "rev-vdW-DF2 against r²SCAN+rVV10": {"on_each_member's_sign": {"agree": 2, "disagree": 0}, "on_each_pair's_order": {"agree": 1, "disagree": 0}, "mean_difference": 0.05, "mean_absolute_difference_as_percent_of_the_mean_size": 4.7, "mean_absolute_difference_in_changes_between_members_as_percent_of_their_mean_size": 10.8}, "RPBE against r²SCAN+rVV10": {"on_each_member's_sign": {"agree": 2, "disagree": 0}, "on_each_pair's_order": {"agree": 1, "disagree": 0}, "mean_difference": 0.615, "mean_absolute_difference_as_percent_of_the_mean_size": 57.5, "mean_absolute_difference_in_changes_between_members_as_percent_of_their_mean_size": 74.3}, "ωB97M-V on a cluster against r²SCAN+rVV10": {"on_each_member's_sign": {"agree": 2, "disagree": 0}, "on_each_pair's_order": {"agree": 1, "disagree": 0}, "mean_difference": 0.375, "mean_absolute_difference_as_percent_of_the_mean_size": 35.0, "mean_absolute_difference_in_changes_between_members_as_percent_of_their_mean_size": 1.4}}}, {"quantity": "the adsorption energy, in eV", "methods_and_checks": ["Plane-wave PAW DFT on slabs in VASP 6.6.1, with no zero-point terms. A learned potential proposed the structures, r²SCAN+rVV10 converged them, and any other method is a single point on those. Where 17 saddles from the same search were set against experiments, mostly for small molecules on silicon and metals, r²SCAN+rVV10's energy from the gas was off by 0.38 eV on average (70% of their mean size), and too low in 16. Against seven measured activation energies of eliminations from silanes, halodisilanes and germanes in the gas, r²SCAN+rVV10 with zero-point terms was off by 0.18 eV on average (8%), and missed our mark on the changes between like reactions (0.28 eV off, or about 100% of their mean size). On those molecules ωB97M-V (7%) and CCSD(T) (5%) met our marks. The highest step of one atom's removal didn't predict the measured activation energies of eight whole etches of Si and SiO₂, and missed our mark. Three of those, all by halogens or their atoms, had a stage for which no path to a stable product was found, and the other five were off by 0.8 eV on average (about 80%). These checks, and any counts of repeated searches, are from calculations in our DFT code, another code. The quickest 26 of 28 steps that were searched afresh in both codes had the same sort of outcome, though in one a search found only a part of the path. Their r²SCAN+rVV10 barriers and other energies differed by a mean 0.018 eV (under 2%), and by at most 0.05 eV but for two reaction energies (0.13 and 0.28 eV), whose searches probably found different products. The other 2 weren't compared. RPBE has no dispersion term, so can put a state that dispersion binds, as it does a large adsorbed molecule, far too high. The methods' agreement is therefore also counted without it. A value “on a cluster” is a hybrid's on the slab, corrected to the named method on a cluster that is cut from it, and so isn't independent of that hybrid's."], "members": [{"member": "H₂O", "note": "Its own record lists a doubt.", "r²SCAN+rVV10": -1.03, "HSE06-D3(BJ)": -0.87, "rev-vdW-DF2": -0.93, "RPBE": -0.33, "ωB97M-V on a cluster": -0.89}, {"member": "none", "note": "Its own record lists a doubt.", "r²SCAN+rVV10": -0.48, "HSE06-D3(BJ)": -0.4, "rev-vdW-DF2": -0.43, "RPBE": -0.14, "ωB97M-V on a cluster": -0.41}], "agreement": {"margin": 0.03, "all methods but RPBE and ωB97M-V on a cluster": {"on_each_member's_sign": {"agree": 2, "disagree": 0}, "on_each_pair's_order": {"agree": 1, "disagree": 0}}, "all methods": {"on_each_member's_sign": {"agree": 2, "disagree": 0}, "on_each_pair's_order": {"agree": 1, "disagree": 0}}, "HSE06-D3(BJ) against r²SCAN+rVV10": {"on_each_member's_sign": {"agree": 2, "disagree": 0}, "on_each_pair's_order": {"agree": 1, "disagree": 0}, "mean_difference": 0.12, "mean_absolute_difference_as_percent_of_the_mean_size": 15.9, "mean_absolute_difference_in_changes_between_members_as_percent_of_their_mean_size": 14.5}, "rev-vdW-DF2 against r²SCAN+rVV10": {"on_each_member's_sign": {"agree": 2, "disagree": 0}, "on_each_pair's_order": {"agree": 1, "disagree": 0}, "mean_difference": 0.075, "mean_absolute_difference_as_percent_of_the_mean_size": 9.9, "mean_absolute_difference_in_changes_between_members_as_percent_of_their_mean_size": 9.1}, "RPBE against r²SCAN+rVV10": {"on_each_member's_sign": {"agree": 2, "disagree": 0}, "on_each_pair's_order": {"agree": 1, "disagree": 0}, "mean_difference": 0.52, "mean_absolute_difference_as_percent_of_the_mean_size": 68.9, "mean_absolute_difference_in_changes_between_members_as_percent_of_their_mean_size": 65.5}, "ωB97M-V on a cluster against r²SCAN+rVV10": {"on_each_member's_sign": {"agree": 2, "disagree": 0}, "on_each_pair's_order": {"agree": 1, "disagree": 0}, "mean_difference": 0.105, "mean_absolute_difference_as_percent_of_the_mean_size": 13.9, "mean_absolute_difference_in_changes_between_members_as_percent_of_their_mean_size": 12.7}}}, {"quantity": "the reaction energy, in eV", "methods_and_checks": ["Plane-wave PAW DFT on slabs in VASP 6.6.1, with no zero-point terms. A learned potential proposed the structures, r²SCAN+rVV10 converged them, and any other method is a single point on those. Where 17 saddles from the same search were set against experiments, mostly for small molecules on silicon and metals, r²SCAN+rVV10's energy from the gas was off by 0.38 eV on average (70% of their mean size), and too low in 16. Against seven measured activation energies of eliminations from silanes, halodisilanes and germanes in the gas, r²SCAN+rVV10 with zero-point terms was off by 0.18 eV on average (8%), and missed our mark on the changes between like reactions (0.28 eV off, or about 100% of their mean size). On those molecules ωB97M-V (7%) and CCSD(T) (5%) met our marks. The highest step of one atom's removal didn't predict the measured activation energies of eight whole etches of Si and SiO₂, and missed our mark. Three of those, all by halogens or their atoms, had a stage for which no path to a stable product was found, and the other five were off by 0.8 eV on average (about 80%). These checks, and any counts of repeated searches, are from calculations in our DFT code, another code. The quickest 26 of 28 steps that were searched afresh in both codes had the same sort of outcome, though in one a search found only a part of the path. Their r²SCAN+rVV10 barriers and other energies differed by a mean 0.018 eV (under 2%), and by at most 0.05 eV but for two reaction energies (0.13 and 0.28 eV), whose searches probably found different products. The other 2 weren't compared. RPBE has no dispersion term, so can put a state that dispersion binds, as it does a large adsorbed molecule, far too high. The methods' agreement is therefore also counted without it. A value “on a cluster” is a hybrid's on the slab, corrected to the named method on a cluster that is cut from it, and so isn't independent of that hybrid's. A relay comes back unchanged, so it can't change this energy. Any differences here only show which forms of the surface and the product each case's search found."], "members": [{"member": "H₂O", "note": "Its own record lists a doubt.", "r²SCAN+rVV10": -0.07, "HSE06-D3(BJ)": 0.13, "rev-vdW-DF2": 0.07, "RPBE": 0.39, "ωB97M-V on a cluster": -0.02}, {"member": "none", "note": "Its own record lists a doubt.", "r²SCAN+rVV10": -0.07, "HSE06-D3(BJ)": 0.13, "rev-vdW-DF2": 0.07, "RPBE": 0.4, "ωB97M-V on a cluster": -0.02}], "agreement": {"margin": 0.03, "all methods but RPBE and ωB97M-V on a cluster": {"on_each_member's_sign": {"agree": 0, "disagree": 2}, "on_each_pair's_order": {"agree": 0, "disagree": 0, "too_close_to_tell": 1}}, "all methods": {"on_each_member's_sign": {"agree": 0, "disagree": 2}, "on_each_pair's_order": {"agree": 0, "disagree": 0, "too_close_to_tell": 1}}, "HSE06-D3(BJ) against r²SCAN+rVV10": {"on_each_member's_sign": {"agree": 0, "disagree": 2}, "on_each_pair's_order": {"agree": 0, "disagree": 0, "too_close_to_tell": 1}, "mean_difference": 0.2, "mean_absolute_difference_as_percent_of_the_mean_size": 285.7, "mean_absolute_difference_in_changes_between_members_as_percent_of_their_mean_size": null}, "rev-vdW-DF2 against r²SCAN+rVV10": {"on_each_member's_sign": {"agree": 0, "disagree": 2}, "on_each_pair's_order": {"agree": 0, "disagree": 0, "too_close_to_tell": 1}, "mean_difference": 0.14, "mean_absolute_difference_as_percent_of_the_mean_size": 200.0, "mean_absolute_difference_in_changes_between_members_as_percent_of_their_mean_size": null}, "RPBE against r²SCAN+rVV10": {"on_each_member's_sign": {"agree": 0, "disagree": 2}, "on_each_pair's_order": {"agree": 0, "disagree": 0, "too_close_to_tell": 1}, "mean_difference": 0.465, "mean_absolute_difference_as_percent_of_the_mean_size": 664.3, "mean_absolute_difference_in_changes_between_members_as_percent_of_their_mean_size": null}, "ωB97M-V on a cluster against r²SCAN+rVV10": {"on_each_member's_sign": {"agree": 0, "disagree": 0, "too_close_to_tell": 2}, "on_each_pair's_order": {"agree": 0, "disagree": 0, "too_close_to_tell": 1}, "mean_difference": 0.05, "mean_absolute_difference_as_percent_of_the_mean_size": 71.4, "mean_absolute_difference_in_changes_between_members_as_percent_of_their_mean_size": null}}}]}